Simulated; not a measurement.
{"material": "amorphous SiO₂/largely crystalline HfO₂ with an oxide layer of 75% Ag and 25% Ti", "family": "dipole layers between amorphous silica and largely crystalline hafnia", "design": {"dopant": "Ag", "codopant": "Ti", "share": 25}, "added_cations_1e14_per_cm2": {"Ag": 5.44, "Ti": 1.81}, "method": "Learned potentials made this structure. NEP89 quenched the two films, and PET-MAD relaxed them, and then, with every mass set to 25 u, melted the middle of the stack at 5000 K, held it at 3200 K for 4.5 ps, cooled it to 1400 K in 9 ps and then to 100 K, and relaxed it. r²SCAN at 500 eV (PAW, Γ point, dipole correction) then relaxed it for up to 12 steps, towards 0.12 eV/Å. Atoms tagged 0 stayed where the potentials put them, and those tagged 2 moved as one body. The undoped stacks' and crystalline oxides' values were calculated beforehand in the DFT code, with the same PAW files. A threshold shift is the vacuum step of a blank, which is the same stack with a layer of HfO₂, less this stack's.", "check_against_measurements": "This method missed its check: for six elements, differences between mean shifts were 0.32 V off, where 0.25 was allowed and predicting no change gives 0.44. That supports a large change's direction, and not its size. The other quantities are unchecked. No measured shift was compared for Ag. Measured with Ti alone, in other stacks: about +0.25 V for 1 nm of its oxide (Maeng et al., Applied Physics Letters 96, 082905, 2010).", "limits": "There is no silicon channel, gate metal or fixed charge, and the layer was put at the interface by hand. The potentials have no explicit long-range electrostatics. PET-MAD's energies favour large dipoles more than r²SCAN's do, so it probably exaggerates differences between layers. The slab's free faces can set its gap. The melt's height is fixed by an assumed volume for each oxide, which the added thickness mostly repeats.", "note": "This is one small glass. Its step scatters from glass to glass by 0.6 to 1.2 V, depending on the layer, so only the mean of many is a prediction. A state's shares are as the DFT code divides it among the atoms, and another division would give other shares.", "zero_of_the_shifts": "The blank only adds HfO₂ to HfO₂, which should shift nothing, yet its vacuum step lies 0.26 ± 0.05 V from that of the stack with no layer, for an unknown cause. So the zero of these shifts is unsure by about that much, and those from the blank were mostly more negative than the measured ones.", "threshold_shift_of_all_cells_V": {"mean": -0.882, "standard_error": 0.079, "cells": 122, "mean_from_the_stack_with_no_layer": -0.603}, "r2SCAN": {"vacuum_step_hafnia_less_silica_eV": -1.406, "slab_gap_eV": 2.845, "highest_filled_state_shares": {"Si": 0.02, "O": 0.36, "Hf": 0.01, "Ti": 0.0, "Ag": 0.61}, "lowest_empty_state_shares": {"Si": 0.05, "O": 0.42, "Hf": 0.03, "Ti": 0.04, "Ag": 0.46}, "threshold_shift_V": -0.736, "largest_force_left_eV_per_angstrom": 0.09, "dopants": {"Ag": {"effective_coordination_number": 2.64, "oxygen_bond_angstrom": 2.261, "share_of_its_oxygens_on_Si": 0.67, "share_of_its_oxygens_on_Hf": 0.42}, "Ti": {"effective_coordination_number": 3.92, "oxygen_bond_angstrom": 1.811, "share_of_its_oxygens_on_Si": 0.38, "share_of_its_oxygens_on_Hf": 0.62}}, "Si_O_Si_bridges": 43, "oxygens_on_one_Si": 10, "O_O_bonds": 0}, "structure_from_the_learned_potentials": {"cell_angstrom": [10.5, 10.5, 29.0], "elements": "Si Si O O O Si O Si Si O O Si O O Si O O O O O O Si O O Si Si Si Si O O O Si O O O O Si O Si O O O O O Si O O O Si O O Si O Si O O Si O O O Si O Si O O O O O Si O Si O Hf O Hf O O O O O O O O O Hf Hf Hf Hf O O O O O O O Hf Hf Hf O O O O O Hf Hf O O O O Hf O Hf O O O Hf O Hf Hf O Hf O O Hf O O O O Hf Hf Hf O Hf O O O O O Hf O Hf O O O O O Ti Ag O O Ag O Ag Ag O O Ti Ag Ag", "tags": "110100111011100001001011010000100110001000000011011111000101111100111011111111111121212121222112112221222221222212122122121212212121112121111222111111111111111", "positions_angstrom": [[0.764, 5.855, 11.049], [5.696, 7.486, 9.71], [6.332, 1.3, 5.39], [4.076, 4.212, 12.102], [5.314, 8.679, 8.597], [4.929, 1.329, 6.244], [5.577, 2.4, 11.179], [8.507, 4.357, 10.683], [3.112, 8.094, 14.622], [9.841, 3.925, 7.117], [7.042, 4.551, 11.434], [9.818, 0.162, 12.21], [1.752, 2.739, 11.415], [1.359, 10.039, 5.636], [8.41, 9.022, 7.584], [3.289, 8.158, 5.817], [5.456, 6.79, 6.613], [9.68, 5.547, 10.692], [3.045, 9.826, 7.83], [9.927, 9.384, 7.155], [4.434, 6.568, 10.201], [8.284, 3.799, 7.579], [10.392, 0.925, 10.86], [9.469, 3.195, 11.326], [10.483, 0.13, 6.282], [0.846, 8.225, 12.714], [7.74, 1.018, 6.164], [6.879, 6.454, 7.308], [4.402, 2.863, 6.324], [0.426, 1.409, 7.152], [7.59, 7.36, 14.592], [3.821, 6.833, 6.596], [3.861, 0.31, 5.553], [6.194, 3.572, 13.633], [1.89, 5.504, 9.908], [8.003, 7.577, 6.979], [0.567, 2.962, 7.543], [3.082, 6.84, 8.074], [0.298, 2.48, 10.679], [7.867, 2.301, 7.151], [8.279, 9.181, 9.176], [9.19, 0.723, 5.411], [6.716, 6.516, 8.927], [3.444, 5.372, 5.969], [4.472, 10.071, 8.603], [1.948, 3.514, 6.969], [9.32, 8.859, 16.016], [4.306, 0.174, 10.122], [2.856, 9.693, 6.199], [10.136, 7.812, 13.679], [4.883, 0.304, 12.664], [3.342, 5.786, 9.248], [6.528, 8.187, 10.912], [9.12, 7.653, 14.936], [8.104, 3.951, 9.17], [0.556, 2.949, 9.161], [3.469, 4.04, 6.919], [0.742, 7.452, 11.304], [7.447, 10.14, 6.946], [9.34, 1.033, 13.438], [5.708, 3.728, 12.098], [2.369, 8.012, 13.182], [2.488, 3.811, 12.48], [2.342, 3.146, 13.936], [3.98, 4.497, 8.424], [5.157, 0.792, 7.777], [1.426, 5.093, 12.35], [8.778, 9.487, 11.75], [5.417, 0.793, 11.252], [7.414, 4.981, 6.883], [7.627, 9.376, 10.632], [0.715, 9.834, 12.558], [7.875, 5.983, 19.454], [0.081, 10.153, 18.53], [7.638, 1.31, 19.352], [6.276, 5.242, 16.218], [6.24, 2.693, 16.381], [0.6, 7.43, 17.776], [9.73, 6.293, 15.626], [3.04, 9.594, 15.211], [0.806, 2.436, 17.944], [9.433, 2.263, 19.926], [2.434, 9.443, 23.602], [5.738, 7.922, 20.015], [2.432, 2.759, 22.076], [2.424, 3.788, 18.25], [5.931, 8.008, 22.082], [9.408, 8.715, 18.049], [4.182, 6.605, 21.596], [3.975, 5.08, 17.795], [9.433, 9.439, 23.606], [7.682, 9.127, 21.789], [2.431, 1.383, 23.548], [9.47, 7.622, 19.914], [2.42, 2.588, 19.986], [4.184, 0.094, 23.173], [6.007, 7.267, 15.822], [9.484, 3.476, 17.672], [2.432, 6.634, 23.551], [0.682, 9.126, 21.786], [0.685, 6.606, 21.595], [6.369, 9.212, 16.338], [0.682, 3.877, 21.783], [5.932, 2.76, 22.076], [7.683, 0.092, 23.174], [2.43, 4.192, 23.602], [7.68, 6.607, 21.595], [2.476, 7.719, 19.945], [4.181, 1.356, 21.592], [7.683, 5.343, 23.175], [0.685, 1.355, 21.59], [9.432, 2.759, 22.076], [9.809, 5.121, 19.135], [5.934, 4.188, 23.605], [5.987, 2.593, 19.817], [4.182, 5.343, 23.177], [7.684, 1.355, 21.591], [6.202, 8.937, 18.346], [0.683, 5.342, 23.174], [9.433, 6.63, 23.549], [0.808, 1.163, 19.482], [4.183, 3.877, 21.788], [2.279, 7.032, 15.538], [9.432, 8.009, 22.08], [7.704, 4.232, 18.337], [4.185, 9.129, 21.785], [9.432, 1.379, 23.544], [5.881, 5.395, 19.506], [2.433, 8.009, 22.079], [4.134, 1.318, 19.503], [0.683, 0.094, 23.172], [4.791, 7.574, 17.645], [4.16, 6.562, 19.348], [7.98, 9.839, 18.978], [5.932, 9.437, 23.61], [2.599, 0.116, 19.261], [9.433, 4.19, 23.603], [2.332, 5.214, 19.626], [5.669, 3.951, 17.957], [8.463, 1.718, 17.618], [0.795, 6.504, 19.59], [5.933, 1.377, 23.543], [7.683, 3.877, 21.786], [5.93, 6.628, 23.551], [8.839, 3.645, 15.732], [6.833, 0.272, 10.671], [0.861, 6.322, 16.331], [8.505, 0.722, 15.513], [7.658, 7.334, 17.973], [4.025, 2.56, 17.932], [0.107, 2.761, 14.373], [4.608, 7.509, 14.505], [2.572, 0.165, 11.618], [5.785, 10.302, 14.548], [1.024, 4.678, 17.006], [5.681, 0.269, 18.882], [7.015, 3.797, 15.288], [2.739, 9.813, 17.3], [2.871, 1.102, 14.38]]}, "structure_after_r2SCAN": {"cell_angstrom": [10.5, 10.5, 29.0], "elements": "Si Si O O O Si O Si Si O O Si O O Si O O O O O O Si O O Si Si Si Si O O O Si O O O O Si O Si O O O O O Si O O O Si O O Si O Si O O Si O O O Si O Si O O O O O Si O Si O Hf O Hf O O O O O O O O O Hf Hf Hf Hf O O O O O O O Hf Hf Hf O O O O O Hf Hf O O O O Hf O Hf O O O Hf O Hf Hf O Hf O O Hf O O O O Hf Hf Hf O Hf O O O O O Hf O Hf O O O O O Ti Ag O O Ag O Ag Ag O O Ti Ag Ag", "tags": "110100111011100001001011010000100110001000000011011111000101111100111011111111111121212121222112112221222221222212122122121212212121112121111222111111111111111", "positions_angstrom": [[0.809, 5.781, 11.021], [5.693, 7.486, 9.708], [6.332, 1.3, 5.39], [4.111, 4.158, 12.067], [5.314, 8.679, 8.597], [4.929, 1.329, 6.244], [5.579, 2.374, 11.059], [8.534, 4.312, 10.684], [3.26, 7.905, 14.487], [9.841, 3.925, 7.117], [7.068, 4.518, 11.422], [9.886, 0.063, 12.151], [1.765, 2.661, 11.42], [1.359, 10.039, 5.636], [8.41, 9.022, 7.584], [3.289, 8.158, 5.817], [5.456, 6.79, 6.613], [9.716, 5.488, 10.707], [3.045, 9.826, 7.83], [9.927, 9.384, 7.155], [4.433, 6.566, 10.199], [8.284, 3.799, 7.579], [10.415, 0.859, 10.809], [9.478, 3.125, 11.31], [10.483, 0.13, 6.282], [0.957, 8.138, 12.605], [7.74, 1.018, 6.164], [6.879, 6.454, 7.308], [4.402, 2.863, 6.324], [0.426, 1.409, 7.152], [7.747, 6.991, 14.444], [3.821, 6.833, 6.596], [3.861, 0.31, 5.553], [6.247, 3.382, 13.529], [1.915, 5.411, 9.875], [8.003, 7.577, 6.979], [0.567, 2.962, 7.543], [3.082, 6.84, 8.074], [0.313, 2.42, 10.663], [7.867, 2.301, 7.151], [8.279, 9.181, 9.176], [9.19, 0.723, 5.411], [6.716, 6.516, 8.927], [3.444, 5.372, 5.969], [4.472, 10.071, 8.603], [1.948, 3.514, 6.969], [9.451, 8.491, 15.898], [4.329, 0.135, 10.131], [2.856, 9.693, 6.199], [10.261, 7.624, 13.534], [4.973, 0.314, 12.66], [3.352, 5.78, 9.242], [6.528, 8.175, 10.916], [9.275, 7.319, 14.78], [8.104, 3.951, 9.17], [0.556, 2.949, 9.161], [3.469, 4.04, 6.919], [0.847, 7.386, 11.189], [7.447, 10.14, 6.946], [9.42, 0.924, 13.394], [5.735, 3.661, 12.027], [2.485, 7.939, 13.065], [2.538, 3.739, 12.461], [2.465, 3.071, 13.924], [3.98, 4.497, 8.424], [5.157, 0.792, 7.777], [1.474, 5.023, 12.329], [8.828, 9.392, 11.73], [5.455, 0.772, 11.21], [7.414, 4.981, 6.883], [7.648, 9.341, 10.64], [0.783, 9.743, 12.49], [8.047, 5.574, 19.287], [0.282, 9.751, 18.351], [7.805, 0.876, 19.207], [6.428, 4.898, 16.093], [6.4, 2.335, 16.194], [0.765, 7.001, 17.606], [9.943, 5.948, 15.388], [3.248, 9.389, 15.132], [0.963, 2.039, 17.777], [9.615, 1.822, 19.78], [2.619, 8.984, 23.44], [5.926, 7.489, 19.85], [2.617, 2.299, 21.915], [2.595, 3.374, 18.068], [6.116, 7.548, 21.92], [9.604, 8.303, 17.91], [4.367, 6.145, 21.434], [4.149, 4.667, 17.641], [9.618, 8.98, 23.445], [7.866, 8.667, 21.628], [2.616, 0.923, 23.387], [9.66, 7.197, 19.76], [2.6, 2.17, 19.813], [4.369, -0.366, 23.012], [6.127, 6.917, 15.628], [9.64, 3.086, 17.51], [2.617, 6.174, 23.39], [0.867, 8.667, 21.625], [0.87, 6.146, 21.434], [6.516, 8.831, 16.185], [0.867, 3.417, 21.622], [6.117, 2.3, 21.915], [7.868, -0.367, 23.013], [2.615, 3.732, 23.441], [7.866, 6.147, 21.434], [2.659, 7.28, 19.776], [4.366, 0.896, 21.431], [7.868, 4.883, 23.014], [0.87, 0.895, 21.429], [9.617, 2.299, 21.914], [9.989, 4.703, 18.953], [6.118, 3.728, 23.444], [6.152, 2.168, 19.654], [4.367, 4.883, 23.016], [7.868, 0.895, 21.43], [6.393, 8.517, 18.19], [0.868, 4.883, 23.012], [9.618, 6.17, 23.388], [0.974, 0.764, 19.32], [4.368, 3.418, 21.627], [2.429, 6.813, 15.369], [9.617, 7.549, 21.919], [7.868, 3.837, 18.185], [4.37, 8.67, 21.623], [9.617, 0.919, 23.383], [6.054, 4.974, 19.35], [2.618, 7.55, 21.918], [4.308, 0.894, 19.336], [0.868, -0.366, 23.011], [4.978, 7.16, 17.474], [4.348, 6.141, 19.175], [8.168, 9.425, 18.822], [6.117, 8.977, 23.449], [2.768, -0.31, 19.178], [9.618, 3.73, 23.442], [2.494, 4.776, 19.458], [5.837, 3.539, 17.803], [8.607, 1.336, 17.481], [0.979, 6.077, 19.423], [6.118, 0.918, 23.382], [7.868, 3.418, 21.625], [6.114, 6.169, 23.39], [8.99, 3.318, 15.598], [6.896, 0.257, 10.701], [1.063, 5.948, 16.126], [8.606, 0.334, 15.402], [7.851, 6.928, 17.815], [4.19, 2.132, 17.752], [0.291, 2.516, 14.281], [4.74, 7.28, 14.316], [2.727, 0.259, 11.97], [5.882, 10.075, 14.489], [1.239, 4.297, 16.799], [5.86, -0.165, 18.745], [7.165, 3.489, 15.142], [2.877, 9.422, 17.212], [3.005, 1.043, 14.604]]}, "run_times": ["melt and quench of 2 cells with the learned potential PET-MAD, 64 runs (159 atoms): 2,038 to 5,096 s each on 4 vCPUs (AMD EPYC, Intel Xeon).", "r²SCAN relaxation, 122 runs (159 atoms): 91 to 1,051 s each on 16 vCPUs (AMD EPYC, Intel Xeon).", "HSE06 single point, 4 runs (159 atoms): 439 to 852 s each on 16 vCPUs (AMD EPYC, Intel Xeon)."]}